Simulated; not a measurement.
{"formula": "Mg(BF4)3", "space_group": "P6_3/m", "property": "band gap", "method": {"name": "HSE06, without phonons or spin–orbit coupling", "program": "dft", "known_error": "In our tests HSE06 and r²SCAN disagreed on which magnets are half-metals, as on Co₂MnSi and Co₂FeSi, and we have no test of one spin's gap against measurement."}, "notes": ["HSE06 exaggerates a metal's splitting of the spins, and can make a half-metal of one that really has no such gap, or no moments.", "The calculation keeps the crystal's symmetry, so it could miss a gap that needs orbitals or charges to order, or atoms to pair.", "The remaining notes are on the crystal's structure and ground state.", "r²SCAN+rVV10 can give a metal moments that are too large, or that the real one lacks, and can choose the wrong order."], "caution": "The crystal's structure or ground state is in some doubt; see the notes after the results.", "values": {"band_gap_eV": 0.0, "gap_of_one_spin_eV": 11.4, "sizes_of_the_largest_moments_within_atomic_spheres_μB": {"F": 0.14}}, "structure": {"cell": {"a": 9.243, "c": 4.912}, "sites": [["Mg", "2c", "1/3", "2/3", 0.25], ["B", "6h", 0.4053, 0.1205, 0.25], ["F", "6h", 0.0492, 0.3406, 0.25], ["F", "6h", 0.3281, 0.2154, 0.25], ["F", "12i", 0.1594, 0.6506, 0.5171]], "relaxed_in": "r²SCAN+rVV10", "starting_structure": "a calculated one from the Alexandria database"}, "ground_state": {"method": "r²SCAN+rVV10", "program": "dft", "energy_above_hull_meV_per_atom": 69, "band_gap_eV": 0.0, "magnetic_order": "ferromagnetic", "kind_of_order_is_decided_in_this_method": false}, "notes_on_the_results": {"notes": ["It is a half-metal in HSE06: the majority spin has a gap of 11.40 eV, with the Fermi level about 1.0 eV above the gap's lower edge.", "In r²SCAN+rVV10 it is a half-metal too.", "The remaining notes are on the crystal's structure and ground state.", "The crystal's relaxation moved far from the starting structure.", "The magnetic order is undecided, since the lowest states are too close to rank with confidence.", "The ground state's Fermi level lies about 0.3 eV below a gap of about 9.2 eV, with 2 holes between them for every 32 atoms. The crystal's carriers and moments are those of holes in its anions' p bands. A functional without exact exchange spreads such holes too far, and so can a hybrid on the same symmetric structure. A real crystal would probably trap them, on single anions or in bonds between two, and not be a magnetic metal."]}, "run_times": {"this_property": ["HSE06 single point with band energies (32 atoms, 54 k-points, bands at 5 k-points, spin-polarised): 83 s on 16 vCPUs (AMD EPYC)."]}}